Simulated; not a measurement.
{"formula": "CuAuSb", "space_group": "P4/nmm", "property": "Mössbauer parameters", "of": {"nucleus": "121Sb"}, "method": {"name": "r²SCAN", "program": "dft", "known_error": "In our tests its isomer shifts missed 16 measured ones by 0.5 mm/s on average, and its quadrupole couplings missed 83 measured ones of various elements, three of them Sb's, by 10% in the median."}, "notes": ["The parameters are for atoms at rest. Velocities are for the γ ray of 37.13 keV. The coupling is eQVzz, for the ground level's tabulated quadrupole moment Q of −543 mb (Stone, IAEA, INDC(NDS)-0833, 2021).", "The isomer shift is against InSb, from the density at the nucleus by a straight line that is fitted to the measured shifts of 16 sites. In our tests that line put InSb itself at +0.47 mm/s, and not at zero. How well it ranks similar crystals hasn't been tested.", "Spin–orbit coupling is left out, which can move the gradients at and beside Au and Sb. In our tests it moved some heavy elements' by next to nothing, and Bi's in Bi₂Se₃ by over half."], "values": {"sites": {"Sb": {"isomer_shift_mm_per_s": -1.72, "quadrupole_coupling_mm_per_s": 3.84, "Vzz_1e21_V_per_m2": -8.76, "asymmetry": 0, "Vzz_axis": "along c (towards a neighbouring Au)"}}}, "structure": {"origin_choice": 2, "cell": {"a": 4.206, "c": 6.33}, "sites": [["Cu", "2a", 0.75, 0.25, 0], ["Au", "2c", 0.25, 0.25, 0.2673], ["Sb", "2c", 0.25, 0.25, 0.7099]], "relaxed_in": "r²SCAN", "starting_structure": "a calculated one from the Alexandria database"}, "ground_state": {"method": "r²SCAN", "program": "dft", "energy_above_hull_meV_per_atom": 70, "magnetic_order": "none"}, "notes_on_the_results": {"notes": ["By Löwdin's projections, Sb's valence shell holds 1.83 s and 3.64 p electrons, of which the p orbital along the axis of Vzz holds 1.27 electrons, and the two across it 1.18 each on average. These counts move charge from anions to cations, so they compare only between sites with like neighbours, and to about 0.03 electron. In our tests an imbalance of under 0.2 electron followed the gradient poorly. In a few test crystals an s electron was worth about −19 mm/s of shift, and a p electron +1."]}, "run_times": {"this_property": ["r²SCAN single point with electric field gradients (6 atoms, 3,528 k-points): 12 s on 16 vCPUs (AMD EPYC).", "r²SCAN single point with electric field gradients (6 atoms, 1,620 k-points): 25 s on 4 vCPUs (AMD EPYC).", "r²SCAN single point (6 atoms, 810 k-points): 19 s on 4 vCPUs (AMD EPYC).", "Together these used 6.1 vCPU-minutes."]}}